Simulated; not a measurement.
{"material": "amorphous SiO₂/largely crystalline HfO₂ with an oxide layer of 75% Sc and 25% Sm", "family": "dipole layers between amorphous silica and largely crystalline hafnia", "design": {"dopant": "Sm", "codopant": "Sc", "share": 75}, "added_cations_1e14_per_cm2": {"Sc": 5.44, "Sm": 1.81}, "method": "Learned potentials made this structure. NEP89 quenched the two films, and PET-MAD relaxed them, and then, with every mass set to 25 u, melted the middle of the stack at 5000 K, held it at 3200 K for 4.5 ps, cooled it to 1400 K in 9 ps and then to 100 K, and relaxed it. r²SCAN in our DFT code at 500 eV (PAW, Γ point, dipole correction) then relaxed it for up to 12 steps, towards 0.12 eV/Å. Atoms tagged 0 stayed where the potentials put them, and those tagged 2 moved as one body. The undoped stacks' and crystalline oxides' values were calculated beforehand in our DFT code, with the same PAW files. A threshold shift is the vacuum step of a blank, which is the same stack with a layer of HfO₂, less this stack's. The learned potential is poor for open 4f shells, so it melted Y in place of Sm, and only the DFT relaxation tells the two apart. There Sm is trivalent, with its 4f electrons held in the core, so their levels are left out of the gap.", "check_against_measurements": "This method missed its check: for six elements, differences between mean shifts were 0.32 V off, where 0.25 was allowed and predicting no change gives 0.44. That supports a large change's direction, and not its size. The other quantities are unchecked. Measured with Sc alone, in other stacks: −0.05 V for a whole film of its oxide, with fixed charge taken out (Adachi et al., ECS Transactions 11(4), 157, 2007). No measured shift was compared for Sm.", "limits": "There is no silicon channel, gate metal or fixed charge, and the layer was put at the interface by hand. The potentials have no explicit long-range electrostatics. PET-MAD's energies favour large dipoles more than r²SCAN's do, so it probably exaggerates differences between layers. The slab's free faces can set its gap. The melt's height is fixed by an assumed volume for each oxide, which the added thickness mostly repeats.", "note": "This is one small glass. Its step scatters from glass to glass by 0.6 to 1.2 V, depending on the layer, so only the mean of many is a prediction. A state's shares are as our DFT code divides it among the atoms, and another division would give other shares.", "caution": "Some of these results are doubtful; see the notes after them.", "zero_of_the_shifts": "The blank only adds HfO₂ to HfO₂, which should shift nothing, yet its vacuum step lies 0.26 ± 0.05 V from that of the stack with no layer, for an unknown cause. So the zero of these shifts is unsure by about that much, and those from the blank were mostly more negative than the measured ones. This layer's mean shift is negative from the blank and positive from the stack with no layer, so the calculation doesn't show which way it moves a threshold.", "threshold_shift_of_all_cells_V": {"mean": -0.193, "standard_error": 0.064, "cells": 128, "mean_from_the_stack_with_no_layer": 0.072}, "r2SCAN": {"vacuum_step_hafnia_less_silica_eV": -0.285, "slab_gap_eV": 3.765, "highest_filled_state_shares": {"O": 0.95, "Si": 0.0, "Hf": 0.03, "Sm": 0.0, "Sc": 0.02}, "lowest_empty_state_shares": {"O": 0.27, "Si": 0.04, "Hf": 0.0, "Sm": 0.0, "Sc": 0.68}, "threshold_shift_V": -0.599, "largest_force_left_eV_per_angstrom": 0.12, "dopants": {"Sc": {"effective_coordination_number": 4.36, "oxygen_bond_angstrom": 2.048, "share_of_its_oxygens_on_Si": 0.35, "share_of_its_oxygens_on_Hf": 0.45}, "Sm": {"effective_coordination_number": 5.24, "oxygen_bond_angstrom": 2.316, "share_of_its_oxygens_on_Si": 0.18, "share_of_its_oxygens_on_Hf": 0.73}}, "Si_O_Si_bridges": 45, "oxygens_on_one_Si": 6, "O_O_bonds": 0}, "structure_from_the_learned_potentials": {"cell_angstrom": [10.5, 10.5, 29.0], "elements": "O Si O O O O Si O O O Si O O Si O O Si Si Si O O Si O O O Si Si O Si O O O Si O O Si Si O O Si O Si O Si O O O O Si Si O O Si O O Si O O Si O O O O O O O Si O O O Si O O O Hf O O O O O Hf O O Hf O O Hf O O O Hf O O O Hf O O O Hf O Hf O O O O O O O O O O O Hf O O Hf Hf Hf O O Hf O O Hf Hf Hf Hf Hf Hf Hf O O O Hf Hf Hf O O O O O O Hf O Sm Sc Sm O O Sc O O O O Sc Sc O Sc Sc O O O O O", "tags": "01001000101100110111010010110011010010011000100000010010000101110110111111221222111211221221211221211122211212222211212222212122211111112111121211111111111111111111", "positions_angstrom": [[7.891, 5.193, 6.502], [9.389, 1.706, 10.528], [6.822, 0.282, 8.232], [1.609, 0.13, 8.182], [1.781, 1.544, 10.492], [0.536, 1.276, 6.061], [8.693, 3.921, 7.166], [8.406, 7.182, 8.203], [2.744, 9.592, 11.932], [0.491, 7.145, 8.096], [9.118, 4.546, 10.28], [7.783, 1.788, 10.096], [2.058, 3.404, 5.552], [9.74, 7.282, 9.142], [9.82, 6.001, 10.22], [6.9, 8.707, 10.115], [4.563, 2.6, 8.441], [1.728, 9.308, 13.238], [3.619, 5.006, 11.696], [7.718, 4.484, 11.068], [5.439, 8.671, 7.935], [9.469, 9.326, 11.742], [3.94, 5.146, 5.413], [1.858, 6.798, 5.823], [3.095, 5.64, 10.288], [4.308, 0.776, 6.112], [6.564, 4.917, 12.109], [0.288, 8.934, 12.608], [6.03, 9.64, 9.086], [7.02, 7.79, 6.029], [4.925, 8.301, 11.751], [3.969, 1.527, 12.215], [7.302, 1.797, 8.498], [9.65, 8.546, 10.234], [4.41, 7.724, 5.668], [0.564, 7.515, 6.499], [6.098, 7.531, 10.944], [9.622, 7.086, 5.871], [4.414, 2.258, 5.363], [3.016, 2.312, 11.195], [9.576, 0.483, 11.526], [1.221, 1.483, 8.985], [6.127, 2.892, 8.538], [3.434, 6.524, 6.149], [5.16, 4.368, 11.412], [3.928, 3.719, 7.486], [5.436, 10.142, 5.755], [4.317, 1.161, 7.704], [8.194, 6.815, 6.623], [3.628, 3.622, 5.897], [8.135, 2.38, 7.214], [2.274, 8.108, 14.198], [0.884, 2.815, 6.481], [3.536, 6.479, 7.759], [10.106, 1.378, 9.124], [1.424, 10.497, 6.56], [8.848, 4.271, 8.727], [2.868, 0.084, 5.824], [5.616, 8.594, 6.318], [9.863, 3.225, 10.938], [0.703, 9.109, 6.242], [6.732, 6.54, 12.068], [2.62, 3.723, 11.867], [4.802, 10.221, 10.044], [10.112, 3.799, 6.393], [4.012, 2.587, 9.928], [3.802, 6.724, 9.32], [1.507, 2.741, 7.998], [5.387, 6.65, 9.76], [8.151, 9.154, 12.671], [3.835, 9.134, 10.876], [3.202, 8.183, 9.73], [6.1, 1.115, 13.509], [10.302, 8.608, 19.971], [10.189, 0.673, 22.107], [8.442, 10.057, 21.82], [10.158, 0.85, 20.046], [6.69, 9.735, 23.632], [8.44, 7.333, 21.628], [8.437, 2.083, 21.621], [7.894, 7.079, 15.876], [6.841, 3.503, 19.475], [3.171, 10.264, 16.253], [4.938, 8.587, 23.209], [10.127, 6.098, 19.97], [5.151, 9.138, 14.383], [1.438, 8.589, 23.213], [1.438, 4.81, 21.823], [5.116, 1.014, 17.873], [4.938, 10.058, 21.818], [8.438, 3.334, 23.207], [6.752, 0.924, 19.893], [8.439, 4.808, 21.821], [3.26, 3.491, 19.44], [8.583, 7.311, 19.561], [3.19, 2.042, 23.576], [3.193, 7.293, 23.585], [2.025, 3.078, 17.284], [6.689, 5.922, 22.112], [3.338, 0.948, 19.856], [10.18, 9.941, 18.532], [8.666, 0.992, 17.94], [4.936, 4.81, 21.822], [6.685, 7.294, 23.58], [6.688, 2.042, 23.575], [3.131, 6.2, 20.04], [1.553, 5.934, 17.889], [4.935, 7.334, 21.625], [2.979, 8.544, 19.201], [4.936, 2.083, 21.621], [10.185, 2.041, 23.58], [1.438, 10.058, 21.82], [3.188, 0.673, 22.106], [1.435, 7.336, 21.63], [5.355, 8.998, 18.343], [8.542, 2.223, 19.606], [8.44, 8.586, 23.211], [3.167, 4.771, 17.565], [3.187, 9.735, 23.633], [1.435, 2.086, 21.623], [4.937, 3.334, 23.207], [10.19, 9.733, 23.636], [10.186, 7.291, 23.589], [1.342, 7.242, 19.417], [10.188, 5.924, 22.115], [1.511, 2.363, 19.219], [1.437, 3.336, 23.209], [6.69, 0.671, 22.105], [3.187, 5.924, 22.114], [6.853, 10.305, 17.669], [1.422, 0.631, 18.061], [4.884, 6.048, 18.056], [0.669, 8.421, 17.605], [6.591, 4.887, 18.058], [4.726, 7.38, 19.506], [4.972, 2.318, 19.42], [6.688, 4.482, 23.634], [6.693, 6.392, 19.942], [7.492, 9.031, 16.052], [10.172, 3.206, 19.056], [3.789, 2.073, 15.12], [10.188, 4.482, 23.637], [3.522, 10.184, 18.158], [3.186, 4.482, 23.636], [1.174, 7.079, 15.929], [6.956, 9.897, 14.219], [5.761, 2.85, 15.421], [9.679, 6.787, 15.223], [6.578, 3.819, 13.314], [4.332, 7.06, 14.52], [8.237, 9.075, 18.607], [7.078, 1.059, 15.894], [10.443, 1.693, 15.596], [3.202, 5.897, 15.831], [8.793, 2.186, 16.295], [3.951, 0.323, 14.225], [5.033, 3.627, 17.457], [5.863, 2.205, 12.01], [1.863, 1.439, 15.964], [3.818, 5.948, 12.942], [6.202, 6.402, 15.137], [1.895, 0.221, 14.005], [8.029, 6.382, 17.746], [7.564, 3.821, 16.601]]}, "structure_after_r2SCAN": {"cell_angstrom": [10.5, 10.5, 29.0], "elements": "O Si O O O O Si O O O Si O O Si O O Si Si Si O O Si O O O Si Si O Si O O O Si O O Si Si O O Si O Si O Si O O O O Si Si O O Si O O Si O O Si O O O O O O O Si O O O Si O O O Hf O O O O O Hf O O Hf O O Hf O O O Hf O O O Hf O O O Hf O Hf O O O O O O O O O O O Hf O O Hf Hf Hf O O Hf O O Hf Hf Hf Hf Hf Hf Hf O O O Hf Hf Hf O O O O O O Hf O Sm Sc Sm O O Sc O O O O Sc Sc O Sc Sc O O O O O", "tags": "01001000101100110111010010110011010010011000100000010010000101110110111111221222111211221221211221211122211212222211212222212122211111112111121211111111111111111111", "positions_angstrom": [[7.891, 5.193, 6.502], [9.384, 1.731, 10.533], [6.822, 0.282, 8.232], [1.609, 0.13, 8.182], [1.756, 1.616, 10.49], [0.536, 1.276, 6.061], [8.693, 3.921, 7.166], [8.406, 7.182, 8.203], [2.669, 9.792, 11.643], [0.491, 7.145, 8.096], [9.123, 4.579, 10.268], [7.774, 1.814, 10.095], [2.058, 3.404, 5.552], [9.74, 7.282, 9.142], [9.855, 6.015, 10.21], [6.898, 8.734, 10.126], [4.563, 2.6, 8.441], [1.869, 9.546, 13.075], [3.635, 5.031, 11.695], [7.675, 4.616, 10.935], [5.439, 8.671, 7.935], [9.572, 9.327, 11.704], [3.94, 5.146, 5.413], [1.858, 6.798, 5.823], [3.077, 5.64, 10.279], [4.308, 0.776, 6.112], [6.582, 4.995, 12.052], [0.402, 9.065, 12.586], [6.03, 9.64, 9.086], [7.02, 7.79, 6.029], [4.85, 8.367, 11.689], [4.072, 1.522, 12.062], [7.302, 1.797, 8.498], [9.712, 8.569, 10.196], [4.41, 7.724, 5.668], [0.564, 7.515, 6.499], [6.049, 7.581, 10.931], [9.622, 7.086, 5.871], [4.414, 2.258, 5.363], [3.024, 2.34, 11.188], [9.55, 0.498, 11.52], [1.221, 1.483, 8.985], [6.127, 2.892, 8.538], [3.434, 6.524, 6.149], [5.176, 4.403, 11.385], [3.928, 3.719, 7.486], [5.436, 10.142, 5.755], [4.317, 1.161, 7.704], [8.194, 6.815, 6.623], [3.628, 3.622, 5.897], [8.135, 2.38, 7.214], [2.624, 8.402, 13.935], [0.884, 2.815, 6.481], [3.536, 6.479, 7.759], [10.099, 1.396, 9.128], [1.424, 10.497, 6.56], [8.848, 4.271, 8.727], [2.868, 0.084, 5.824], [5.616, 8.594, 6.318], [9.817, 3.252, 10.962], [0.703, 9.109, 6.242], [6.687, 6.621, 12.064], [2.658, 3.737, 11.903], [4.798, 10.258, 9.962], [10.112, 3.799, 6.393], [3.967, 2.667, 9.891], [3.784, 6.72, 9.316], [1.507, 2.741, 7.998], [5.369, 6.676, 9.754], [8.284, 9.038, 12.62], [3.803, 9.194, 10.749], [3.188, 8.194, 9.643], [6.277, 1.17, 13.224], [10.875, 9.062, 19.572], [10.773, 1.075, 21.65], [9.025, 10.459, 21.364], [10.722, 1.287, 19.597], [7.273, 10.137, 23.175], [9.024, 7.735, 21.171], [9.021, 2.485, 21.164], [8.291, 7.346, 15.415], [7.403, 3.936, 19.166], [3.617, 10.617, 15.914], [5.522, 8.989, 22.752], [10.678, 6.536, 19.547], [5.473, 9.27, 14.234], [2.022, 8.991, 22.756], [2.022, 5.212, 21.366], [5.642, 1.491, 17.367], [5.522, 10.46, 21.361], [9.022, 3.736, 22.75], [7.312, 1.321, 19.383], [9.023, 5.21, 21.364], [3.79, 3.88, 19.24], [9.152, 7.735, 19.111], [3.774, 2.444, 23.12], [3.777, 7.695, 23.128], [2.65, 3.503, 17.041], [7.272, 6.324, 21.655], [3.91, 1.34, 19.437], [10.725, 10.358, 18.106], [9.262, 1.437, 17.465], [5.52, 5.212, 21.365], [7.269, 7.696, 23.123], [7.272, 2.444, 23.118], [3.714, 6.556, 19.496], [1.951, 6.252, 17.599], [5.519, 7.736, 21.168], [3.529, 8.942, 18.764], [5.52, 2.486, 21.164], [10.769, 2.443, 23.123], [2.022, 10.461, 21.363], [3.772, 1.075, 21.649], [2.019, 7.738, 21.174], [5.898, 9.483, 18.004], [9.121, 2.687, 19.137], [9.024, 8.988, 22.754], [3.691, 5.273, 17.53], [3.771, 10.137, 23.176], [2.019, 2.488, 21.166], [5.521, 3.736, 22.75], [10.774, 10.135, 23.179], [10.77, 7.693, 23.132], [1.864, 7.688, 18.988], [10.772, 6.326, 21.658], [2.046, 2.751, 18.89], [2.021, 3.738, 22.752], [7.274, 1.073, 21.648], [3.771, 6.326, 21.657], [7.416, 10.732, 17.33], [1.947, 1.037, 17.663], [5.496, 6.542, 17.632], [1.103, 8.752, 17.189], [7.156, 5.321, 17.735], [5.314, 7.841, 19.072], [5.529, 2.755, 19.02], [7.272, 4.884, 23.178], [7.275, 6.804, 19.507], [7.95, 9.288, 15.764], [10.757, 3.688, 18.764], [4.07, 2.335, 14.682], [10.772, 4.884, 23.18], [4.062, 10.604, 17.776], [3.77, 4.884, 23.18], [1.519, 7.195, 15.555], [7.236, 10.098, 14.028], [6.019, 3.041, 15.325], [10.004, 6.868, 14.726], [6.736, 3.892, 13.207], [4.737, 7.246, 14.309], [8.789, 9.526, 18.252], [7.589, 1.316, 15.474], [10.984, 2.439, 15.173], [3.691, 6.234, 15.672], [9.236, 2.579, 15.761], [4.197, 0.415, 13.996], [5.524, 4.078, 17.313], [5.93, 2.305, 11.829], [2.3, 1.942, 15.65], [3.892, 6.009, 12.889], [6.591, 6.513, 14.897], [2.068, 0.461, 13.802], [8.588, 6.786, 17.312], [8.083, 4.105, 16.389]]}, "notes_on_the_results": {"known_limit": "Where our DFT code holds a lanthanide's 4f shell in the core, it uses pslibrary's PAW files with an added f projector. That projector was set by agreement with VASP, so a repeat in VASP isn't wholly independent. "}, "run_times": ["melt and quench of 2 cells with the learned potential PET-MAD, 64 runs (164 atoms): 2,531 to 5,647 s each on 4 vCPUs (AMD EPYC, Intel Xeon).", "r²SCAN relaxation in our DFT code, 128 runs (164 atoms): 131 to 772 s each on 16 vCPUs (AMD EPYC, Intel Xeon).", "HSE06 single point in our DFT code, 4 runs (164 atoms): 539 to 1,003 s each on 16 vCPUs (AMD EPYC, Intel Xeon)."]}